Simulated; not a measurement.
{"formula": "Y2Si2O7", "space_group": "C2/m", "property": "elastic stiffness", "method": {"name": "r²SCAN, from the stresses under strains of about 1% with the atoms relaxed, at 0 K", "program": "dft", "known_error": "In our tests of r²SCAN on semiconductors and insulators without moments, the bulk modulus was typically 6% from the measured one (167 crystals), and the shear modulus 4%, mostly too high (57)."}, "notes": ["The constants are the independent ones, in Voigt's notation, with x along a and y in the plane of a and b.", "The first three moduli are a polycrystal's, as Hill's means of Reuss's and Voigt's bounds, and they give the sound speeds and the Debye temperature. The hydrostatic bulk modulus is a single crystal's, in the limit of zero pressure. The minimum conductivity is Cahill's estimate of what vibrations alone would carry in the same solid fully disordered, at high temperature, and isn't the crystal's.", "An elastically stable crystal can still have unstable vibrations.", "The remaining notes are on the crystal's structure and ground state.", "The gap in r²SCAN is typically 20 to 30% too narrow, by our tests."], "values": {"bulk_modulus_GPa": 148, "shear_modulus_GPa": 62.4, "young_modulus_GPa": 164, "poisson_ratio": 0.32, "elastically_stable": true, "elastic_constants_GPa": {"C11": 311, "C12": 91.7, "C13": 111, "C22": 202, "C23": 123, "C33": 204, "C44": 79.8, "C55": 85.7, "C66": 53.9, "C15": -21.1, "C25": 41.2, "C35": 14.1, "C46": 27.8}, "density_g_per_cm3": 4.01, "hydrostatic_bulk_modulus_GPa": 145, "bulk_modulus_bounds_GPa": [145, 152], "shear_modulus_bounds_GPa": [54.8, 70.0], "universal_anisotropy_index": 1.4, "bulk_over_shear_modulus": 2.38, "young_moduli_along_x_y_z_GPa": [230, 110, 118], "linear_compressibilities_along_x_y_z_per_TPa": [1.31, 3.27, 2.33], "longitudinal_sound_speed_km_per_s": 7.6, "transverse_sound_speed_km_per_s": 3.95, "mean_sound_speed_km_per_s": 4.42, "debye_temperature_K": 559, "minimum_lattice_thermal_conductivity_W_per_m_K": 1.6}, "measured": ["The measured isotropic shear modulus is 65 GPa (quoted by Hao et al., 2023).", "The measured isotropic Young's modulus is 170 GPa (quoted by Toher et al., Materialia, 2023).", "The measured isotropic Poisson's ratio is 0.32 (quoted by Hao et al., 2023).", "Crystals usually soften as they warm, so a modulus that is measured at room temperature tends to lie below the true one at 0 K.", "Measured: Young's modulus 188 GPa (beta (type C), ceramic, 300 K, nanoindentation).", "Measured on Y2Si2O7 (γ, P21/c): bulk modulus 112 GPa (ceramic).", "Measured: density 4.05 g/cm³ (keiviite, monoclinic, thortveitite group)."], "structure": {"cell": {"a": 6.884, "b": 8.992, "c": 4.733, "beta": 101.81}, "sites": [["Y", "4g", 0, 0.3066, 0], ["Si", "4i", 0.2178, 0, 0.4127], ["O", "2c", 0, 0, 0.5], ["O", "4i", 0.3798, 0, 0.7143], ["O", "8j", 0.2357, 0.1489, 0.2224]], "relaxed_in": "r²SCAN", "starting_structure": "a measured one from the Crystallography Open Database"}, "ground_state": {"method": "r²SCAN", "program": "dft", "energy_above_hull_meV_per_atom": 0, "magnetic_order": "none"}, "run_times": {"this_property": ["r²SCAN relaxation in a fixed cell for the elastic constants, 9 runs (11 atoms, 144 k-points): from 5 s (4 steps) to 39 s (6 steps) on 16 vCPUs, summing to 2.2 min."]}}